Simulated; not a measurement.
{"step": "Rh(acac)(cod)* → Rh(cod)* + acac*", "covered_by": "NH*, 14 in the cell, or 7.9 a nm²", "abbreviations": {"acac": "acetylacetonate, C5H7O2", "cod": "1,5-cyclooctadiene, C8H12"}, "face": "Rh(211)", "about": "Part of a network of reactions for the thermal atomic layer deposition of Rh on itself. The slab was cut from the crystal at rev-vdW-DF2's lattice (a = 3.811 Å), and is 8.4 Å thick, with its lowest 50% of atoms held. It has (111) terraces three atoms wide, between (100) steps. In rev-vdW-DF2's tests of this slab with Cl, CO and an adatom, a finer k-mesh than the energies' moved an energy of adsorption by up to 0.02 eV (1.3%), a wider cell (where the site was the same) by 0.006 eV (0.4%), and more held layers by 0.03 eV (1.7%), where the percentages are of those energies' mean size. The clean slab has no moment in rev-vdW-DF2, but r²SCAN+rVV10 has a magnetic state that is 2 meV an atom lower, which isn't used.", "method": "Plane-wave PAW DFT in our DFT code. rev-vdW-DF2 made the structures and vibrations, from starts that learned potentials proposed, and r²SCAN+rVV10, optB88-vdW and RPBE are single points on those structures. optB88-vdW is close kin to rev-vdW-DF2, so their agreement shows little. RPBE has no dispersion, so it binds large fragments too weakly, to the slab and to each other. A star marks what is adsorbed. Energies are electronic, with no zero-point energy unless they say so. PET-MAD ran with D3 dispersion. The slab is Rh120, with its lowest 60 atoms held, in a cell of 1.78 nm² by 30 Å, with a dipole correction. Its k-mesh is 2×2 shifted for structures and 2×2 shifted for energies, which are extrapolated from a Gaussian smearing of 0.2 eV. Each energy had a search for lower electronic states. rev-vdW-DF2's also tested for a magnet, and the other methods have spin only where it found one. In a bond or a structure the slab's atoms are marked (s) and the layer's (l), and z is from the slab's highest atom under the layer alone. Atoms count as bonded within 1.22 times the sum of their covalent radii plus 0.1 Å, and hollows of different stacking aren't told apart. Wavenumbers are with the slab held still, so by the reduced mass the stretch of a bond to one of its atoms is too low, by up to about half where that atom is much the lighter. The layer is held still too, so the stretch of a heavy atom's bond to one of its light atoms can be several times too low. The layer's copies are spectators, and whatever the equation names is added to them. Every structure has that same count, which stay whole on the slab but are arranged anew, and its energy is taken against the layer alone, as its own search arranged it, which needn't be the lowest way. What is added can squeeze the spectators into the rest of a small cell, which can cost more than on a wide face at this coverage. Only a metal atom that is added, bare or in a complex, may bond to spectators, and not if one of its ligands is their like. Any other bond to one counts as another species, and so as another step. Whether such a layer would form, or last at a process's temperature, isn't tested here. Each reactant and product is at its lowest found, in a cell of its own with the whole layer. But Rh(acac)(cod)* was sought by landing the free molecule, so a lower form may lie behind a barrier. A path may pass through such a form, and the values still count from the given one.", "the_layer_alone_in_rev-vdW-DF2": {"copies_by_their_bonds": {"N to 3 Rh": 10, "N to 4 Rh": 4}}, "search": "The learned potential PET-MAD began 32 scans, tried tops in 80 further arrangements of the spectators, and refined the lowest. A further search put DFT's top on the clean face among the spectators. DFT tried only the lowest few paths, and a lower one may exist. Moves between sites, of the spectators too, are taken to be faster than the step.", "known_errors": ["Against 15 barriers of small molecules on Ru, Rh, Ir and NiAl, derived from measurements (three are those of functionals that match molecular beams, one of them RPBE), the mean absolute error was 0.41 eV (46% of the mean size) in rev-vdW-DF2, 0.50 (55%) in r²SCAN+rVV10, 0.35 (39%) in optB88-vdW and 0.16 (18%) in RPBE. On average rev-vdW-DF2 put the 7 from the gas 0.56 eV (77%) too low, the 5 splittings on the surface 0.29 eV (31%) too low and the 3 recombinations 0.28 eV (22%) too high. In rev-vdW-DF2, 29 differences between them of over 0.2 eV (0.87 on average) were 58% off, and 86% had the right sign. So rev-vdW-DF2 missed our pass mark (0.2 eV and 25%, with differences under 50% off and 85% right in sign). RPBE met it. Trends between faces are barely tested. No measured case had a halogen, a precursor or a large ligand, or was on Mo or a silicide.", "In all 26 whole reactions that were checked against tabulated enthalpies (of metal halides, carbonyls and RuO₄), all four methods put the way from the gaseous precursor to the film too far uphill, by a mean 1.6 to 1.9 eV a molecule (47% to 57% of the mean size). Their spread doesn't show this error, and how it's shared among the steps is unknown.", "That check is of clean faces. Among spectators only two values were checked, water's binding among O on Ru and CO's barrier to burning among O on Rh (with 0.44 of a layer, against the measured 0.5), and the mean absolute error was 0.18 eV (20% of the mean size) in rev-vdW-DF2, 0.33 (37%) in r²SCAN+rVV10, 0.18 (21%) in optB88-vdW and 0.27 (30%) in RPBE. These are too few for a pass.", "A lower arrangement may exist. A fragment that is no step's reactant has seldom had such a start.", "Of 161 random states and tops on covered faces, a search twice as long from another seed found one lower by over 0.1 eV for 29 (18%), by 1.12 eV at most, and only a higher one for 25. It found one for 1 of the 2 that had none.", "In 14 random cases with no spin in the narrower cells, VASP's r²SCAN+rVV10 gave the saddles' heights over their two ends within 0.008 eV of this program's on average (1.0% of their mean size), and 0.04 eV at worst."], "outcome": "The top is a saddle that was converged on DFT's forces, with a negative curvature along its mode. DFT relaxations from its two sides gave the structures before and after it. Those could stop at 0.05 eV/Å, so either may be a shelf and no true minimum.", "top_above_the_reactants_eV": {"covered": {"rev-vdW-DF2": 0.98, "r²SCAN+rVV10": 0.96, "optB88-vdW": 0.98, "RPBE": 1.35, "range": "0.39 eV, 37% of their mean size (0.02 eV without RPBE)"}, "clean": {"rev-vdW-DF2": 0.23, "r²SCAN+rVV10": 0.29, "optB88-vdW": 0.22, "RPBE": 0.25}}, "top_above_the_free_molecule_eV": {"covered": {"rev-vdW-DF2": -0.36, "r²SCAN+rVV10": -0.67, "optB88-vdW": -0.66, "RPBE": 1.81, "range": "2.48 eV, 283% of their mean size (0.31 eV without RPBE)", "signs": "differ, but only by RPBE's"}, "clean": {"rev-vdW-DF2": -3.28, "r²SCAN+rVV10": -3.96, "optB88-vdW": -3.24, "RPBE": 0.09}}, "rise_of_the_top_from_the_clean_face_eV": {"rev-vdW-DF2": 2.92, "r²SCAN+rVV10": 3.29, "optB88-vdW": 2.58, "RPBE": 1.72, "range": "1.57 eV, 60% of their mean size (0.71 eV without RPBE)", "signs": "agree"}, "rates": {"about": "By transition-state theory, at kT/h over the highest in free energy of the top and the two sides, with no tunnelling, diffusion or count of equivalent paths. Where two fragments meet, a constant is per site, and is to be multiplied by both coverages. The adsorbate's atoms vibrate harmonically on a rigid slab, with imaginary modes and those under 50 cm⁻¹ raised to that, which understates the entropy of what is loosely bound. They leave out the layer's own vibrations and the entropy of its arrangements. The products apart have no energy here, so no rise to them is counted.", "°C": [200, 300, 400], "forward": {"rev-vdW-DF2_zero_point_change_to_the_top_eV": -0.05, "rev-vdW-DF2_prefactor_over_the_top_at_300_°C_per_s": "6.9e+12", "log10_rate_constant_per_s": {"rev-vdW-DF2": [3.0, 4.7, 6.0], "r²SCAN+rVV10": [3.2, 4.9, 6.1], "optB88-vdW": [2.9, 4.7, 6.0], "RPBE": [-1.0, 1.5, 3.2], "range": [4.2, 3.4, 2.9], "range_without_RPBE": [0.3, 0.2, 0.1]}}, "from_the_gas": {"about": "Of an ideal gas that is trapped at every collision, and then either leaves or takes this step, on 15 sites a nm². It assumes a free way to where the path begins, which may be a ready hole in the layer, so the real chance may be orders of magnitude lower.", "collisions_per_site_and_s_at_10_Pa": [4600.0, 4200.0, 3800.0], "log10_chance_per_collision_if_the_way_in_is_free": {"rev-vdW-DF2": [-1.8, -2.3, -2.7], "r²SCAN+rVV10": [0.0, -0.2, -0.5], "optB88-vdW": [0.0, -0.2, -0.6], "RPBE": [-24.9, -21.5, -19.0], "range": [24.9, 21.3, 18.5], "range_without_RPBE": [1.8, 2.1, 2.2]}}}, "in_rev-vdW-DF2": {"apart": {"Rh(acac)(cod)*": "it lies clear of the slab"}, "along_the_path": {"before": {"eV_against_the_top_on_the_structures_mesh": -0.97, "parting_Rh1–O15_Å": 2.06, "bonded": "no bond to the slab"}, "top": {"eV_against_the_top_on_the_structures_mesh": 0.0, "parting_Rh1–O15_Å": 2.62, "bonded": "Rh to 2 Rh; Rh to a spectator's N"}, "after": {"eV_against_the_top_on_the_structures_mesh": -0.58, "parting_Rh1–O15_Å": 3.96, "bonded": "Rh to 2 Rh; Rh to a spectator's N"}}, "at_the_top": {"bonds_to_the_slab_Å": {"Rh1–Rh(s)": [2.96, 3.02]}, "own_bonds_Å": {"C2–C6": 1.52, "C6–O7": 1.27, "C6–C8": 1.41, "C8–C10": 1.42, "C10–C11": 1.52, "C10–O15": 1.27, "Rh1–C16": 2.1, "Rh1–C18": 2.11, "C16–C18": 1.43, "C18–C20": 1.53, "C20–C23": 1.54, "Rh1–C26": 2.09, "C23–C26": 1.51, "Rh1–C28": 2.11, "C26–C28": 1.43, "C28–C30": 1.52, "C16–C33": 1.51, "C30–C33": 1.54}, "bader_charge_e": -0.28, "bader_charges_e": {"Rh1": 0.55, "C2": -0.01, "C6": 0.79, "O7": -1.15, "C8": -0.12, "C10": 0.81, "C11": -0.02, "O15": -1.15, "C16": -0.06, "C18": -0.08, "C20": 0.04, "C23": 0.04, "C26": -0.06, "C28": -0.08, "C30": 0.05, "C33": 0.06}, "work_function_eV": {"the_layer_alone": 3.48, "with_it": 3.7}, "wavenumbers_cm-1": "57i 38 50 56 68 76 77 82 85 98 112 118 133 167 169 177 192 199 213 251 282 341 356 379 387 393 461 479 499 515 549 551 623 644 670 674 770 777 779 808 819 857 858 878 891 908 924 951 961 981 989 993 994 998 1007 1056 1065 1138 1160 1169 1181 1197 1216 1220 1229 1279 1284 1315 1322 1325 1330 1358 1362 1396 1410 1412 1418 1422 1424 1436 1440 1441 1445 1466 1485 1547 2865 2890 2893 2911 2921 2924 2944 2962 2966 2977 2981 2986 2987 3000 3025 3029 3031 3041 3074", "to_the_nearest_spectators_Å": ["Rh1–N(l) 2.31", "O7–H(l) 1.81", "O15–H(l) 1.86", "H19–H(l) 1.94"], "structure_Å": "Rh1 0.00 0.00 2.61; C2 -4.75 1.68 2.98; H3 -4.51 2.51 3.66; H4 -5.74 1.26 3.23; H5 -4.81 2.09 1.95; C6 -3.64 0.65 3.03; O7 -2.45 1.09 3.01; C8 -4.01 -0.72 3.02; H9 -5.08 -0.94 3.07; C10 -3.14 -1.84 3.03; C11 -3.79 -3.21 3.08; H12 -3.03 -3.98 3.22; H13 -4.35 -3.39 2.15; H14 -4.52 -3.27 3.90; O15 -1.87 -1.80 2.97; C16 0.83 -1.34 3.99; H17 0.31 -2.29 3.83; C18 1.82 -0.98 3.03; H19 2.01 -1.74 2.25; C20 2.97 -0.04 3.34; H21 3.88 -0.37 2.79; H22 3.24 -0.11 4.41; C23 2.62 1.42 2.96; H24 3.20 2.13 3.57; H25 2.89 1.59 1.91; C26 1.13 1.69 3.09; H27 0.78 2.55 2.51; C28 0.35 1.32 4.22; H29 -0.61 1.85 4.34; C30 0.91 0.69 5.48; H31 0.38 1.08 6.36; H32 1.97 0.98 5.62; C33 0.77 -0.84 5.42; H34 -0.22 -1.13 5.82; H35 1.52 -1.35 6.05; Rh(s) 0.13 -1.21 -0.09; Rh(s) -0.41 1.49 0.02; N(l) -1.30 -0.11 0.71; H(l) -2.26 2.32 1.71; H(l) -1.01 -2.84 1.69; H(l) 2.93 -0.71 0.89"}}, "notes": ["Rh(acac)(cod)* is bound differently on the clean face (Rh to 5 Rh; C to 1 Rh (×4); O to 1 Rh (×2); H to 1 Rh), so the two faces' values are of unlike states.", "The two faces' tops are bound in unlike ways, so their difference includes a change of path.", "In RPBE the reactant lies above the free molecule at this structure, so barriers and rates from that state mean little there."], "doubts": ["The barrier to getting through the layer from the gas has no estimate here, and may be what limits this step."], "run_times": ["a search for a fragment's layers with the learned potential PET-MAD (200 atoms): 6,459 s on 16 vCPUs (Intel Xeon).", "anneals by molecular dynamics, and relaxations with a learned potential, and not DFT (148 atoms): 104 s on one shared H100.", "relaxations with a learned potential, and not DFT (148 atoms): 1 s on one shared H100.", "rev-vdW-DF2 relaxation of a slab in our DFT code, 4 runs (148 atoms): 178 to 219 s each on 16 vCPUs (AMD EPYC).", "rev-vdW-DF2 single point on a slab in our DFT code, with a search for lower electronic states, 4 runs (148 to 183 atoms): 140 to 2,606 s each on 16 vCPUs (AMD EPYC, Intel Xeon).", "a search for a fragment's poses with the learned potential PET-MAD (155 atoms): 2,779 s on 16 vCPUs (AMD EPYC).", "a search for a step's saddles with the learned potential PET-MAD, 3 runs (155 to 183 atoms): 1,534 to 4,956 s each on 16 vCPUs (AMD EPYC, Intel Xeon).", "a search for a fragment's poses among spectators with the learned potential PET-MAD (183 atoms): 4,771 s on 16 vCPUs (Intel Xeon).", "rev-vdW-DF2 search for a saddle and its ends in our DFT code, with the learned potential PET-MAD choosing the steps (183 atoms): 7,742 s on 16 vCPUs (Intel Xeon).", "r²SCAN+rVV10 single point on a slab in our DFT code, with a search for lower electronic states, 2 runs (148 to 183 atoms): 459 to 606 s each on 16 vCPUs (AMD EPYC, Intel Xeon).", "optB88-vdW single point on a slab in our DFT code, with a search for lower electronic states, 2 runs (148 to 183 atoms): 209 to 467 s each on 16 vCPUs (Intel Xeon).", "RPBE single point on a slab in our DFT code, with a search for lower electronic states, 2 runs (148 to 183 atoms): 112 to 284 s each on 16 vCPUs (AMD EPYC, Intel Xeon).", "rev-vdW-DF2 force constants of an adsorbate by finite differences in our DFT code, 6 runs (183 atoms): 2,457 to 4,623 s each on 16 vCPUs (AMD EPYC, Intel Xeon)."]}